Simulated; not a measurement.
{"formula": "K2Mn(SO4)2·2H2O", "space_group": "P-1", "property": "a U for most anions' p and metals' d shells, and the gap", "method": {"name": "ACBN0, starting from the crystal as relaxed in r²SCAN+U (U = 1.7 eV on Mn)", "program": "Octopus 16.4; Quantum ESPRESSO 7.5", "run_in": "PBEsol+U by ACBN0", "as_run": ["Octopus calculated a U, less its J, for each shell below, from its own orbitals and occupations by ACBN0, self-consistently in PBEsol, starting from the ground state's magnetic order, without spin–orbit coupling and with no atom moved."], "by_quantity": ["band gap: PBEsol with ACBN0's U's"], "in_general": "ACBN0 gives most anions' p shells and most metals' filled or filling d shells a U, from their Hartree–Fock energy, self-consistently in PBEsol without spin–orbit coupling. Its orbitals aren't orthogonalised, which can change gaps by 1 eV. A magnet starts from its ground state's order, and its orbitals' states aren't searched. On 67 crystals, four magnetic, our tests missed measured gaps by 0.5 eV on average, and by up to 2.4. Octopus calculates the U's and the bands, and Quantum ESPRESSO checks the gap with the same U's. Our own scripts read the gaps from them."}, "notes": ["Octopus calculated a U, less its J, for each shell below, from its own orbitals and occupations by ACBN0, self-consistently in PBEsol, starting from the ground state's magnetic order, without spin–orbit coupling and with no atom moved.", "The band edges were sought on the k-mesh, and at the ground state's own edges and nearest valleys."], "structure": {"cell": {"a": 6.543, "b": 7.312, "c": 10.693, "alpha": 72.76, "beta": 74.07, "gamma": 69.93}, "sites": [["K", "2i", 0.2102, 0.249, 0.0994], ["K", "2i", 0.2635, 0.733, 0.43], ["Mn", "2i", 0.2465, 0.0321, 0.7496], ["H", "2i", 0.1616, 0.4315, 0.7173], ["H", "2i", 0.2638, 0.6563, 0.8612], ["H", "2i", 0.3694, 0.6769, 0.7082], ["H", "2i", 0.3659, 0.3355, 0.7923], ["S", "2i", 0.2559, 0.7748, 0.075], ["S", "2i", 0.2679, 0.2274, 0.4138], ["O", "2i", 0.0746, 0.3693, 0.36], ["O", "2i", 0.1113, 0.8752, 0.1846], ["O", "2i", 0.142, 0.6585, 0.0417], ["O", "2i", 0.1903, 0.1068, 0.5468], ["O", "2i", 0.235, 0.7271, 0.7721], ["O", "2i", 0.2931, 0.3187, 0.729], ["O", "2i", 0.3087, 0.9327, 0.9558], ["O", "2i", 0.3929, 0.087, 0.323], ["O", "2i", 0.4165, 0.3324, 0.4255], ["O", "2i", 0.4646, 0.6446, 0.1184]], "relaxed_in": "r²SCAN+U (U = 1.7 eV on Mn)", "starting_structure": "a measured one from the Crystallography Open Database"}, "values": {"band_gap_by_ACBN0_in_eV": 5.27, "mean_U_of_the_most_electronegative_anion's_p_shell_by_ACBN0_in_eV": 6.8}, "notes_on_the_results": {"notes": ["Hubbard U: Mn 3d 3.61, O1 2p 7.04, O10 2p 6.93, O2 2p 6.82, O3 2p 7.05, O4 2p 6.73, O5 2p 6.59, O6 2p 6.40, O7 2p 6.92, O8 2p 6.73, O9 2p 6.87, S1 3p 1.16 and S2 3p 1.11 eV. No other shell gets one. A state counts towards a U by its share on that shell, so the U is smaller, often by half, where the shell's band mixes with another.", "Band gap: those U's give 5.27 eV (Quantum ESPRESSO, which checks it, gives 5.27 eV). In plain PBEsol, on the same structure, the gap is 2.70 eV.", "Moments in those shells, with the ground state's in atomic spheres after them: Mn 3d 4.64 (4.29) μB."]}, "run_times": {"this_calculation": ["Octopus, PBEsol ACBN0 self-consistent DFT+U ground state with a second run without U (38 atoms, 2×2×2 k-mesh, 40×44×64 real-space grid, spin-polarised): 87 min on 32 vCPUs (Intel Xeon)."]}}